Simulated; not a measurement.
{"formula": "Rb2TlNiF6", "space_group": "R-3", "property": "Bader charges", "method": {"name": "r²SCAN+U (U = 2.4 eV on Ni), with Bader's analysis of the density", "program": "our DFT code", "known_error": "In our tests on over 100 crystals, our DFT code's and VASP's mean charges of an element differed by 0.01 e in the median, and by about 0.3 e at most, in perchlorates, where our DFT code's match a calculation with all the electrons."}, "notes": ["Sites are numbered by element in the order of the structure's list, and are given only where an element's atoms differ by 0.05 e or more.", "A Bader charge is not an oxidation state: in a salt it's usually smaller, and in an alloy it also counts how the atoms share the space.", "Our own script averages the atoms' charges, and gives any maximum of the density on a bond between two like atoms of a non-metal or metalloid to those atoms.", "The values leave out spin–orbit coupling.", "The remaining notes are on the crystal's structure and ground state.", "In our tests on five chlorides and bromides, the gap in r²SCAN with a U was up to 1.5 eV too narrow. We have tested no fluoride, whose gap may be several eV too narrow.", "r²SCAN+U can choose the wrong magnetic order, or give one to a crystal that really has none."], "caution": "The crystal's structure or ground state is in some doubt; see the notes after the results.", "structure": {"cell": {"a": 6.148, "c": 30.96}, "sites": [["Rb", "6c", 0, 0, 0.1207], ["Rb", "6c", 0, 0, 0.3707], ["Tl", "3a", 0, 0, 0], ["Tl", "3b", 0, 0, 0.5], ["Ni", "6c", 0, 0, 0.2442], ["F", "18f", 0.0129, 0.4847, 0.8711], ["F", "18f", 0.0333, 0.4817, 0.3877]], "relaxed_in": "r²SCAN+U (U = 2.4 eV on Ni)", "starting_structure": "a calculated one from the Open Quantum Materials Database"}, "values": {"mean_charges_e": {"Rb": 0.91, "Tl": 1.38, "Ni": 1.48, "F": -0.78}, "charges_of_unlike_sites_e": {"Tl1": 0.87, "Tl2": 1.89, "F1": -0.75, "F2": -0.81}, "mean_basin_volumes_Å3": {"Rb": 25.2, "Tl": 20.0, "Ni": 8.9, "F": 14.9}}, "ground_state": {"method": "r²SCAN+U", "program": "our DFT code", "energy_above_hull_meV_per_atom": 56, "magnetic_order": "antiferromagnetic"}, "notes_on_the_results": {"notes": ["The remaining notes are on the crystal's structure and ground state.", "The crystal's relaxation began in space group I4/m with 10 atoms in the primitive cell, and didn't keep that symmetry.", "Against the structure on which the magnetic orders were first compared, the lowest one's relaxation strains the crystal by up to 2.5% and shifts atoms by up to 0.36 Å."]}, "run_times": {"this_property": ["Our DFT code, r²SCAN+U single point with Bader charges (40 atoms, 60 k-points, spin-polarised): 4.8 min on 16 vCPUs (Intel Xeon)."]}}